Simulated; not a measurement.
{"formula": "P4O3S6", "space_group": "P2_1/m", "property": "relaxed structure and formation energy", "method": {"name": "r²SCAN+rVV10", "program": "dft", "known_error": "On crystals of molecules or chains in our tests, it missed measured formation enthalpies by 0.07 eV per atom and volumes by 3% on average. Its competing phases and elements may have used any of our builds. Put on one zero, their energies agreed within 0.13 meV per atom in nine of ten, but about one magnetic run in fifty ended in another state."}, "notes": ["The hull is built from a list of measured and predicted phases of these elements, in the same method. Most of those were relaxed by a learned potential and then loosely by DFT, which in a few left the potential's cell as it was.", "The cohesive energy is relative to free atoms, and not to free molecules.", "A label such as P1 counts that element's sites, in the structure's order.", "Our list of phases has no other structure of this formula, so none was compared.", "In a crystal of molecules, the gap in r²SCAN+rVV10 was typically 35 to 45% narrower than by G₀W₀ in our tests."], "values": {"formation_energy_eV_per_atom": -0.833, "energy_above_hull_meV_per_atom": 12, "cohesive_energy_eV_per_atom": 4.0, "band_gap_eV": 3.33, "gap_is_direct": true, "least_direct_gap_eV": 3.33, "density_g_per_cm3": 2.22, "volume_Å3_per_atom": 20.98, "magnetic_order": "none", "dimensions_of_bonding": 0, "is_polar": false, "nearest_neighbours_Å": {"P–O": 1.62, "P–S": 1.89}, "neighbours": {"P1 and P3": "2 O at 1.62 Å (101° apart) and 2 S at 1.89 to 2.07 Å", "P2": "3 S at 2.14 Å", "O1 and O2": "2 P at 1.62 Å (131° apart)", "S1 and S4": "2 P at 2.07 to 2.14 Å (105° apart)", "S2 and S3": "1 P at 1.89 Å"}, "lowest_mixture_of_other_formulas": [{"formula": "P4S9", "space_group": "P2_1/c", "share_of_atoms": 0.55, "formation_energy_eV_per_atom": -0.213, "structure_is_from": "the Materials Project"}, {"formula": "P2O5", "space_group": "Pnma", "share_of_atoms": 0.323, "formation_energy_eV_per_atom": -2.163, "structure_is_from": "the Materials Project"}, {"formula": "P4S7", "space_group": "P2_1/c", "share_of_atoms": 0.127, "formation_energy_eV_per_atom": -0.223, "structure_is_from": "the Materials Project"}], "energy_above_that_mixture_meV_per_atom": 12}, "measured": ["Measured: density 2.13 g/cm³ (monoclinic)."], "structure": {"cell": {"a": 6.554, "b": 12.172, "c": 7.035, "beta": 103.55}, "sites": [["P", "2e", 0.2022, 0.25, 0.31], ["P", "2e", 0.7121, 0.25, 0.5306], ["P", "4f", 0.319, 0.1287, 0.682], ["O", "2e", 0.2994, 0.25, 0.7707], ["O", "4f", 0.2003, 0.1473, 0.4553], ["S", "2e", 0.497, 0.25, 0.2508], ["S", "2e", 0.9768, 0.25, 0.0868], ["S", "4f", 0.2058, 0.0144, 0.8063], ["S", "4f", 0.366, 0.6102, 0.3167]], "relaxed_in": "r²SCAN+rVV10", "before_relaxation": {"source": "a calculated one from the Materials Project", "space_group": "P2_1/m", "cell": {"a": 6.68, "b": 12.459, "c": 7.319, "beta": 104.43}, "sites": [["P", "2e", 0.2027, 0.25, 0.3223], ["P", "2e", 0.7047, 0.25, 0.5398], ["P", "4f", 0.3199, 0.1317, 0.6813], ["O", "2e", 0.3017, 0.25, 0.7665], ["O", "4f", 0.2019, 0.1501, 0.4625], ["S", "2e", 0.4926, 0.25, 0.2695], ["S", "2e", 0.9825, 0.25, 0.1047], ["S", "4f", 0.2111, 0.02, 0.7996], ["S", "4f", 0.3709, 0.6138, 0.315]]}}, "notes_on_the_results": {"notes": ["DFT reaches this structure both by itself and after a learned potential has taken the relaxation's first steps. No distortion of lower symmetry was looked for, except any that an order of spins or orbitals brings, so the crystal may be unstable against one.", "Through their 2 O and 2 S, P1 and P3 each share corners with 3 P (P–O/S–P 105 to 131°). Through its 3 S, P2 shares corners with 3 P (P–S–P 105°).", "The strongest bonds, judged by their lengths, form separate P₄O₃S₆ groups, and the shortest contact between those is O–S at 3.32 Å.", "The formation energy is relative to black P (measured enthalpies usually start from red P or else from white P, which lies higher), O₂ molecules and orthorhombic S₈.", "No moments survive from a start with parallel spins.", "The band gap is direct, at the zone-boundary point k = (0.5, 0, −0.5). Here k is in the reciprocal axes of the conventional cell."]}, "run_times": {"relaxation_and_ground_state": ["r²SCAN+rVV10 single point, 2 runs (26 atoms, spin-polarised): 17 s (20 k-points) and 25 s (18 k-points) on 4 vCPUs (Intel Xeon 6975P-C).", "r²SCAN+rVV10 relaxation, 2 runs (26 atoms): 17 s (12 k-points, 6 steps) and 63 s (18 k-points, 9 steps) on 4 vCPUs (Intel Xeon).", "r²SCAN+rVV10 relaxation (26 atoms, 90 k-points, 2 steps): 16 s on 16 vCPUs (AMD EPYC).", "r²SCAN+rVV10 single point with band energies, 4 runs (26 atoms, 18 k-points): from 15 s (bands at 10 k-points) to 54 s (bands at 74 k-points) on 4 vCPUs, summing to 1.9 min.", "Together these used 20 vCPU-minutes."]}}